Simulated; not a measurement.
{"formula": "C12H12F8I2N2", "space_group": "P2_1/c", "property": "orbital make-up of the electronic states", "method": {"name": "r²SCAN+rVV10, with Löwdin's projections of the states", "program": "our DFT code", "known_error": "In our tests on 61 crystals, our DFT code and VASP agreed within 0.05 eV on a centre and 1 point on a share nine times in ten, but another choice of orbitals often changes a share by 10 to 60% of itself, and typically moves a centre by 0.1 eV, or by 0.3 for an early metal's d and 0.7 for a metal's p."}, "notes": ["Our DFT code projects the states on free atoms' orbitals, made orthogonal by Löwdin's method, and our own script averages over energy, so counts and shares are approximate.", "A shell's centre is the mean energy of the middle 80% of its filled states, over all its element's atoms, and its marks are the means around their 10% and 90% points. Its count includes its share of the bonds, so a formally empty shell has one too.", "What a shell has below the lowest energy that is counted, as in the 2s bands of N, O and F, is left out, so its count can be short.", "Energies are from the valence-band top, and states are counted down to −12 eV. A shell may have gaps between its marks, so its centre is a mean and needn't be a level. Weight in a distant band can pull a mark far out, and the centre too.", "The shares of the highest filled and the lowest empty state are means over any states that are degenerate with them. Those within 0.3 eV can differ, since a flatter band nearby can outweigh that state.", "The rest of the states lies in shells that aren't named, such as most elements' outer s, or in no orbital, as between the atoms.", "These states are calculated without spin–orbit coupling, which would split I 5p.", "The remaining notes are on the crystal's structure and ground state.", "In a crystal of molecules, the gap in r²SCAN+rVV10 was typically 35 to 45% narrower than by G₀W₀ in our tests.", "With spin–orbit coupling a gap in r²SCAN+rVV10 is usually too narrow, so it needn't be nearer the real one than the gap without."], "caution": "The crystal's structure or ground state is in some doubt; see the notes after the results.", "values": {"filled_shells": {"C 2p": {"electrons_per_atom": 2.5, "centre_eV": -4.68, "lower_mark_eV": -9.4, "upper_mark_eV": -1.5}, "H 1s": {"electrons_per_atom": 0.7, "centre_eV": -4.12, "lower_mark_eV": -9.2, "upper_mark_eV": -1.5}, "N 2p": {"electrons_per_atom": 3.6, "centre_eV": -2.41, "lower_mark_eV": -4.1, "upper_mark_eV": -1.5}, "I 5p": {"electrons_per_atom": 4.8, "centre_eV": -0.73, "lower_mark_eV": -3.7, "upper_mark_eV": 0.0}, "F 2p": {"electrons_per_atom": 5.2, "centre_eV": -5.94, "lower_mark_eV": -9.5, "upper_mark_eV": -3.7}}, "shares_within_0.3_eV_of_the_valence_band_top_percent": {"I 5p": 93, "C 2p": 3, "F 2p": 2, "the rest": 1}, "shares_within_0.3_eV_of_the_conduction_band_bottom_percent": {"I 5p": 46, "C 2p": 26, "F 2p": 5, "N 2p": 1, "H 1s": 1, "the rest": 21}, "shares_of_the_highest_filled_state_percent": {"I 5p": 93, "C 2p": 4, "F 2p": 2, "the rest": 1}, "shares_of_the_lowest_empty_state_percent": {"I 5p": 47, "C 2p": 25, "F 2p": 4, "H 1s": 1, "N 2p": 1, "the rest": 22}}, "structure": {"cell": {"a": 7.73, "b": 6.189, "c": 18.335, "beta": 110.3}, "sites": [["C", "4e", 0.0014, 0.1154, 0.2021], ["C", "4e", 0.1017, 0.0149, 0.528], ["C", "4e", 0.1633, 0.641, 0.0986], ["C", "4e", 0.1926, 0.6485, 0.3416], ["C", "4e", 0.264, 0.5107, 0.4156], ["C", "4e", 0.4626, 0.5684, 0.4633], ["H", "4e", 0.176, 0.5347, 0.4503], ["H", "4e", 0.2115, 0.6794, 0.8557], ["H", "4e", 0.2702, 0.6141, 0.303], ["H", "4e", 0.2544, 0.1601, 0.8993], ["H", "4e", 0.4502, 0.0478, 0.0723], ["H", "4e", 0.4711, 0.7398, 0.4793], ["N", "4e", 0.1564, 0.089, 0.236], ["I", "4e", 0.4514, 0.599, 0.168], ["F", "4e", 0.0583, 0.6039, 0.1426], ["F", "4e", 0.1226, 0.2182, 0.5557], ["F", "4e", 0.1341, 0.6539, 0.573], ["F", "4e", 0.2133, 0.5153, 0.9862]], "relaxed_in": "r²SCAN+rVV10", "starting_structure": "a measured one from the Crystallography Open Database"}, "ground_state": {"method": "r²SCAN+rVV10", "program": "our DFT code", "energy_above_hull_meV_per_atom": 344, "magnetic_order": "none"}, "notes_on_the_results": {"notes": ["The remaining notes are on the crystal's structure and ground state.", "The ground state's band edges weren't searched for again with spin–orbit coupling, so its gap with that may be too wide."]}, "run_times": {"this_property": ["Our DFT code, r²SCAN+rVV10 single point with density of states (72 atoms, 48 k-points, 288-point k-mesh for the density of states): 5.6 min on 16 vCPUs (Intel Xeon)."]}}